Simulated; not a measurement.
{"formula": "MnAuSe2", "space_group": "R-3m", "property": "relaxed structure and formation energy", "method": {"name": "r²SCAN", "program": "our DFT code", "known_error": "On magnetic metals in our tests, it missed measured formation enthalpies by 0.08 eV per atom and volumes by 2% on average. Its competing phases and elements may have used any of our builds. Put on one zero, their energies agreed within 0.13 meV per atom in nine of ten, but about one magnetic run in fifty ended in another state."}, "notes": ["A learned potential took the relaxation's first steps, and DFT finished it. No distortion of lower symmetry was looked for, except any that an order of spins or orbitals brings, so the crystal may be unstable against one.", "The values with spin–orbit coupling rest on a further run, with no atom moved and the spins started along c. All the others leave it out. In our tests on six compounds, our DFT code and VASP differed by 0.01 eV per atom on average in the coupling's effect on the formation energy.", "The hull is built from a list of measured and predicted phases of these elements, in the same method. Most of those were relaxed by a learned potential and then loosely by DFT, which in a few left the potential's cell as it was.", "In our tests the cohesive energies of 22 transition metals missed by 0.4 eV per atom on average, and a compound carries its elements' errors in proportion.", "The states at the Fermi level are averaged over about 0.1 eV.", "Our list of phases has no other structure of this formula, so none was compared.", "Without a U, r²SCAN can turn an insulating sulfide or selenide with moments into a metal, as r²SCAN did GaV₄S₈ in our tests, though most such metals had no gap in HSE06 either.", "r²SCAN can give a metal moments that are too large, or that the real one lacks, and can choose the wrong order."], "caution": "Some of these results are doubtful; see the notes after them.", "values": {"formation_energy_eV_per_atom": -0.482, "energy_above_hull_meV_per_atom": 54, "cohesive_energy_eV_per_atom": 3.41, "band_gap_eV": 0.0, "states_at_fermi_level_per_eV_per_atom": 0.27, "unenhanced_sommerfeld_coefficient_mJ_per_K2_per_mol_of_atoms": 0.64, "density_g_per_cm3": 7.31, "volume_Å3_per_atom": 23.27, "magnetic_order": "antiferromagnetic", "kind_of_order_is_decided_in_this_method": true, "net_moment_μB_per_formula_unit": 0.0, "formation_energy_with_spin_orbit_eV_per_atom": -0.47, "band_gap_with_spin_orbit_eV": 0.0, "states_at_fermi_level_with_spin_orbit_per_eV_per_atom": 0.28, "dimensions_of_bonding": 3, "is_polar": false, "nearest_neighbours_Å": {"Au–Se": 2.41, "Mn–Se": 2.57}, "neighbours": {"Mn": "6 Se at 2.57 Å [MnSe₆ octahedron, angles 86 to 94°]", "Au": "2 Se at 2.41 Å (180° apart)", "Se": "1 Au at 2.41 Å and 3 Mn at 2.57 Å"}, "shortest_distances_of_other_pairs_Å": {"Mn–Mn": 3.77, "Au–Au": 3.77}, "lowest_mixture_of_other_formulas": [{"formula": "AuSe", "space_group": "C2/m", "share_of_atoms": 0.5, "formation_energy_eV_per_atom": -0.132, "structure_is_from": "the Materials Project"}, {"formula": "MnSe", "space_group": "F-43m", "share_of_atoms": 0.5, "formation_energy_eV_per_atom": -0.94, "structure_is_from": "the Materials Project"}], "energy_above_that_mixture_meV_per_atom": 54}, "structure": {"cell": {"a": 3.77, "c": 22.693}, "sites": [["Mn", "3a", 0, 0, 0], ["Au", "3b", 0, 0, 0.5], ["Se", "6c", 0, 0, 0.3939]], "relaxed_in": "r²SCAN", "before_relaxation": {"source": "a calculated one from the Open Quantum Materials Database", "space_group": "R-3m", "cell": {"a": 3.781, "c": 22.762}, "sites": [["Mn", "3a", 0, 0, 0], ["Au", "3b", 0, 0, 0.5], ["Se", "6c", 0, 0, 0.3929]]}}, "notes_on_the_results": {"notes": ["Through its 6 Se, Mn shares edges with 6 Mn. That count leaves out Au.", "The formation energy is relative to antiferromagnetic δ-Mn (lower in r²SCAN than its usual form), fcc Au and trigonal Se.", "The MnSe in the mixture lies 40 meV per atom below its usual form, which is in space group Fm-3m (COD 1541251).", "The Mn ions lie on a symmetry axis and, by a rough count from the net moment, may have their d level partly filled, and no run started from a Jahn–Teller distortion that alternates from ion to ion. So r²SCAN could have missed a gap that needs such a distortion, or an order of the orbitals or charges.", "Its electrons could fill whole bands, but these overlap the next by at least 1.29 eV."]}, "run_times": {"relaxation_and_ground_state": ["The learned potential PET-OMat, first guess at the structure, which DFT may not use (4 atoms): 10 s on 4 vCPUs (AMD EPYC).", "Our DFT code, r²SCAN single point, 5 runs (spin-polarised): from 4 s (4 atoms, 100 k-points) to 15 s (4 atoms, 1,024 k-points, light settings) on 4 vCPUs (AMD EPYC), summing to 55 s.", "Our DFT code, r²SCAN single point, 6 runs (spin-polarised): from 8 s (8 atoms, 256 k-points, light settings) to 34 s (16 atoms, 256 k-points, light settings) on 16 vCPUs (AMD EPYC), summing to 1.7 min.", "Our DFT code, r²SCAN relaxation (4 atoms, 400 k-points, spin-polarised, 5 steps): 17 s on 4 vCPUs (AMD EPYC).", "Our DFT code, r²SCAN relaxation, 3 runs (spin-polarised, 5 steps): from 11 s (8 atoms, 200 k-points) to 38 s (4 atoms, 2,700 k-points) on 16 vCPUs, summing to 76 s.", "Our DFT code, r²SCAN single point with band energies (8 atoms, 1,568 k-points, bands at 148 k-points, spin-polarised): 28 s on 16 vCPUs (AMD EPYC).", "Our DFT code, r²SCAN single point with density of states (8 atoms, 121 k-points, 968-point k-mesh for the density of states, spin-polarised): 12 s on 16 vCPUs (AMD EPYC).", "Our DFT code, r²SCAN+SOC single point with density of states (8 atoms, 121 k-points, 968-point k-mesh for the density of states): 30 s on 16 vCPUs (AMD EPYC).", "Together these used 72 vCPU-minutes."]}}